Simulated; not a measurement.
{"formula": "C2H12Cl4N6Zn", "space_group": "P-1", "property": "band gap", "method": {"name": "HSE06, without phonons or spin–orbit coupling, but for the values that name the coupling", "program": "dft", "known_error": "In our tests on crystals of molecules or rare-gas atoms, HSE06's gap was 2 to 4.6 eV narrower than our G₀W₀'s and 3.8 narrower than one measured band gap, though 0.3 above one edge of absorption."}, "caution": "The crystal's structure or ground state is in some doubt; see the notes after the results.", "structure": {"cell": {"a": 6.917, "b": 7.046, "c": 12.306, "alpha": 84.43, "beta": 87.21, "gamma": 76.94}, "sites": [["Zn", "2i", 0.07, 0.3282, 0.2761], ["C", "2i", 0.2667, 0.8134, 0.0182], ["C", "2i", 0.4127, 0.7379, 0.3803], ["N", "2i", 0.2438, 0.7692, 0.4388], ["N", "2i", 0.227, 0.6637, 0.9725], ["N", "2i", 0.2404, 0.9887, 0.9632], ["N", "2i", 0.336, 0.7871, 0.1191], ["N", "2i", 0.4964, 0.5593, 0.3525], ["N", "2i", 0.4962, 0.8869, 0.346], ["H", "2i", 0.1655, 0.6641, 0.4535], ["H", "2i", 0.1762, 0.9071, 0.4539], ["H", "2i", 0.2015, 0.6777, 0.8916], ["H", "2i", 0.2509, 0.5298, 0.0142], ["H", "2i", 0.1901, 1.0086, 0.8862], ["H", "2i", 0.2598, 0.1045, 1.0004], ["H", "2i", 0.337, 0.6593, 0.1641], ["H", "2i", 0.3464, 0.9047, 0.1577], ["H", "2i", 0.3608, 0.1417, 0.6817], ["H", "2i", 0.3691, 0.4643, 0.6867], ["H", "2i", 0.4375, 0.4444, 0.3813], ["H", "2i", 0.4395, 1.0197, 0.3732], ["Cl", "2i", 0.0991, 0.3671, 0.7765], ["Cl", "2i", 0.1441, 0.8701, 0.7177], ["Cl", "2i", 0.1973, 0.2819, 0.4467], ["Cl", "2i", 0.3254, 0.2682, 0.1524]], "relaxed_in": "r²SCAN+rVV10", "starting_structure": "a measured one from the Crystallography Open Database"}, "values": {"band_gap_eV": 6.34, "gap_type": "direct", "valence_top_at": "Γ", "conduction_bottom_at": "Γ", "least_direct_gap_eV": 6.34, "band_gap_with_spin_orbit_eV": 6.34}, "ground_state": {"method": "r²SCAN+rVV10", "program": "dft", "energy_above_hull_meV_per_atom": 23, "band_gap_eV": 5.4, "magnetic_order": "none"}, "notes_on_the_results": {"notes": ["Spin–orbit coupling doesn't change the gap in r²SCAN on this structure, and so is taken not to change HSE06's.", "The remaining notes are on the crystal's structure and ground state.", "The crystal's relaxation moved far from the starting structure.", "Its volume ends 8% smaller than in the measured structure from which it began. The calculation leaves out thermal and zero-point expansion."]}, "run_times": {"this_property": ["HSE06 single point with band energies (50 atoms, 12 k-points, bands at 7 k-points): 35 s on 16 vCPUs (AMD EPYC).", "r²SCAN single point, 2 runs (50 atoms): 9 s (18 k-points) and 19 s (80 k-points) on 16 vCPUs (AMD EPYC).", "r²SCAN single point with band energies, 2 runs (50 atoms, 18 k-points): 14 s (bands at 22 k-points) and 23 s (bands at 87 k-points) on 16 vCPUs (AMD EPYC).", "r²SCAN+SOC single point with band energies (50 atoms, 18 k-points, with a search for the band edges over many further k-points): 33 s on 16 vCPUs (AMD EPYC).", "Together these used 35 vCPU-minutes.", "Of these, the runs added for a study of the band edges with spin–orbit coupling (methods run: r²SCAN, r²SCAN+SOC) used 26 vCPU-minutes.", "A calculation may also rest on runs that weren't added for it."]}}